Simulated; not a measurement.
{"formula": "AcCdIO6", "space_group": "P312", "property": "electric field gradients and quadrupole couplings", "method": {"name": "r²SCAN", "program": "dft", "known_error": "In our tests on 74 crystals, 83 quadrupole couplings of various elements lay typically 10% from the measured ones, and within 25% four times in five, though small ones can be far off."}, "notes": ["The gradients are for atoms at rest. Vzz is the tensor's principal value of largest size. A coupling is the size of eQVzz/h, for the isotope's tabulated quadrupole moment Q (Stone, IAEA, INDC(NDS)-0833, 2021).", "Spin–orbit coupling is left out, which can move the gradients at and beside I. In our tests it moved some heavy elements' by next to nothing, and Bi's in Bi₂Se₃ by over half.", "We haven't compared a gradient at Ac with measurement, so the known error doesn't cover it.", "The remaining notes are on the crystal's structure and ground state.", "The gap in r²SCAN is typically 20 to 30% too narrow, by our tests."], "structure": {"cell": {"a": 5.552, "c": 5.174}, "sites": [["Cd", "1a", 0, 0, 0], ["Ac", "1d", "1/3", "2/3", 0.5], ["I", "1e", "2/3", "1/3", 0], ["O", "6l", 0.3864, 0.0579, 0.7901]], "relaxed_in": "r²SCAN", "starting_structure": "a calculated one from the Alexandria database"}, "values": {"sites": {"Cd": {"Vzz_1e21_V_per_m2": 8.14, "asymmetry": 0.0}, "Ac": {"Vzz_1e21_V_per_m2": -15.1, "asymmetry": 0.0}, "I": {"Vzz_1e21_V_per_m2": 0.55, "asymmetry": 0.0, "Vzz_axis": "along c", "isotope": "127I", "quadrupole_coupling_size_MHz": 9.21, "highest_NQR_line_MHz": 2.76}, "O": {"Vzz_1e21_V_per_m2": 14.0, "asymmetry": 0.32, "isotope": "17O", "quadrupole_coupling_size_MHz": 8.69, "highest_NQR_line_MHz": 2.56}}}, "ground_state": {"method": "r²SCAN", "program": "dft", "energy_above_hull_meV_per_atom": 0, "magnetic_order": "none"}, "notes_on_the_results": {"notes": ["By Löwdin's projections, I's p orbital along the axis of Vzz holds 0.82 electrons, and the two across it 0.83 each on average. These counts move charge from anions to cations, so they compare only between sites with like neighbours, and to about 0.03 electron. In our tests an imbalance of under 0.2 electron followed the gradient poorly."]}, "run_times": {"this_property": ["r²SCAN single point with electric field gradients (9 atoms, 7×7×7 k-mesh): 29 s on 4 vCPUs (Intel Xeon).", "r²SCAN single point (9 atoms, 7×7×7 k-mesh): 33 s on 4 vCPUs (Intel Xeon).", "Together these used 4.1 vCPU-minutes."]}}